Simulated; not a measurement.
{"formula": "Bi2TeO6", "space_group": "Cmce", "property": "Seebeck coefficient against doping and temperature", "of": {"carriers": "electrons"}, "method": {"name": "Boltzmann equation at a constant relaxation time, on HSE06's bands with spin–orbit coupling, as our own script fitted them to its levels and r²SCAN's", "program": "The DFT code and BoltzTraP2 26.3.1", "known_error": "In our only tests with gaps over 1 eV in r²SCAN, on three oxides and TiCoSb, whose gaps reach 2.2 eV, it fell short of all 14 measured coefficients, typically by a third."}, "notes": ["BoltzTraP2 interpolated the bands from 221 k-points that symmetry leaves distinct, and misses further points near the edges by about 2 meV.", "Each mass is that of one parabolic band with as many electrons and the same conductivity or Seebeck coefficient.", "The values without an axis are for grains of all orientations side by side.", "While one sign of carrier conducts, the coefficient depends on how the relaxation time changes with energy, and not on its length. The second set of values has scattering in proportion to the density of states, which in doped crystals missed measurements by more, nearly always falling short, and sometimes had the wrong sign.", "Doping only moves the Fermi level in the static crystal's bands, which is crude at 10²¹ per cm³. Phonon drag and polarons are left out, and whether the crystal can be so doped or so heated isn't calculated.", "The remaining notes are on the crystal's structure and ground state.", "A real form can lie above another if it is made at high pressure or temperature. DFT can also misrank two forms, as r²SCAN puts rutile above anatase, and hcp Co above bcc."], "caution": "Some of these results are doubtful; see the notes after them.", "values": {"net_doping_per_cm3": [1e+18, 1e+19, 1e+20, 1e+21], "seebeck_coefficient_microvolt_per_K": {"300 K": [-386, -197, -61, null], "600 K": [-478, -283, -116, -49], "900 K": [-538, -341, -164, -69]}, "seebeck_coefficient_with_scattering_by_density_of_states_microvolt_per_K": {"300 K": [-335, -152, -32, null], "600 K": [-422, -229, -66, 4], "900 K": [-473, -277, -97, -6]}, "seebeck_coefficient_by_axis_microvolt_per_K": {"a": {"300 K": [-388, -199, -64, null], "600 K": [-483, -288, -123, -64], "900 K": [-548, -353, -178, -85]}, "b": {"300 K": [-385, -196, -58, null], "600 K": [-473, -278, -107, -7], "900 K": [-524, -328, -145, -19]}, "c": {"300 K": [-386, -197, -62, null], "600 K": [-478, -284, -116, -53], "900 K": [-538, -342, -164, -74]}}, "conductivity_over_relaxation_time_1e18_per_ohm_m_s": {"300 K": [0.062, 0.61, 5.5, null], "600 K": [0.058, 0.57, 5.2, 28], "900 K": [0.052, 0.52, 4.7, 28]}, "conductivity_over_relaxation_time_by_axis_1e18_per_ohm_m_s": {"a": {"300 K": [0.063, 0.62, 5.7, null], "600 K": [0.06, 0.59, 5.5, 41], "900 K": [0.056, 0.56, 5.2, 40]}, "b": {"300 K": [0.062, 0.6, 5.2, null], "600 K": [0.056, 0.55, 4.8, 16], "900 K": [0.049, 0.48, 4.2, 15]}, "c": {"300 K": [0.062, 0.61, 5.5, null], "600 K": [0.058, 0.57, 5.2, 29], "900 K": [0.052, 0.52, 4.7, 28]}}, "fermi_level_above_the_conduction_band_bottom_eV": {"300 K": [-0.05, 0.02, 0.17, null], "600 K": [-0.16, -0.03, 0.15, 0.5], "900 K": [-0.29, -0.11, 0.11, 0.48]}, "conductivity_mass_in_electron_masses": {"300 K": [0.45, 0.46, 0.52, null], "600 K": [0.49, 0.49, 0.55, 0.99], "900 K": [0.54, 0.54, 0.6, 1.0]}, "seebeck_mass_in_electron_masses": {"300 K": [0.43, 0.43, 0.45, null], "600 K": [0.44, 0.45, 0.46, 0.83], "900 K": [0.47, 0.47, 0.5, 0.79]}, "highest_power_factor_over_relaxation_time_1e10_W_per_m_K2_s": {"300 K": 2.6, "600 K": 7.1, "900 K": 14}, "doping_at_that_power_factor_per_cm3": {"300 K": 2e+19, "600 K": 8e+20, "900 K": 7e+20}, "seebeck_coefficient_at_that_power_factor_microvolt_per_K": {"300 K": -134, "600 K": -53, "900 K": -79}, "with_a_coefficient_of_at_least_100_microvolt_per_K": {"highest_power_factor_over_relaxation_time_1e10_W_per_m_K2_s": {"600 K": 7.0, "900 K": 13}, "doping_at_that_power_factor_per_cm3": {"600 K": 7e+19, "900 K": 3e+20}, "seebeck_coefficient_at_that_power_factor_microvolt_per_K": {"600 K": -139, "900 K": -101}}, "gap_of_these_bands_eV": 2.81}, "structure": {"cell": {"a": 5.387, "b": 16.665, "c": 5.386}, "sites": [["Bi", "8f", 0, 0.1729, 0.4869], ["Te", "4a", 0, 0, 0], ["O", "8e", 0.25, 0.2483, 0.25], ["O", "8e", 0.25, 0.4721, 0.25], ["O", "8f", 0, 0.1094, 0.0778]], "relaxed_in": "r²SCAN", "starting_structure": "a calculated one from the Materials Project"}, "ground_state": {"method": "r²SCAN", "program": "dft", "energy_above_hull_meV_per_atom": 8, "magnetic_order": "none"}, "notes_on_the_results": {"notes": ["The bands are r²SCAN's, corrected by a fit to HSE06's own levels at 50 k-points. Near the edges the fit misses a point that is left out of it by about 18 meV, on average.", "The bands have a gap of 2.81 eV, against a gap of 2.03 eV in r²SCAN with spin–orbit coupling.", "Within 0.3 eV of their bottom, the conduction bands have minima at the zone-boundary point k = (0, 1, 0) (one valley). Here k is in the reciprocal axes of the conventional cell. Near the valence band's top the fit misses one of HSE06's own levels by 67 meV. Valleys with a barrier of under 15 meV between them count as one.", "A null Seebeck coefficient at one doping is where the Fermi level would lie over 0.5 eV beyond the gap, which wasn't calculated.", "The highest power factor is sought among the dopings of 10¹⁷ to 10²¹ per cm³ that give the coefficient the carriers' own sign, and leave the Fermi level within 0.5 eV of the gap. At 600 and 900 K its coefficient is under 100 μV/K in size, so the carriers' own conduction of heat would leave a poor thermoelectric.", "The remaining notes are on the crystal's structure and ground state.", "The crystal lies 8 meV per atom above another structure of this formula, one from our own calculations in space group P2_1/c.", "Without spin–orbit coupling, a wide gap in r²SCAN of an oxide of Bi is typically within about 10% of the measured edge of absorption."]}, "run_times": {"this_property": ["r²SCAN+SOC single point with band energies, 6 runs (18 atoms, 36 k-points): from 22 s (bands at 8 k-points) to 83 s (bands at 65 k-points) on 16 vCPUs (AMD EPYC), summing to 6.0 min.", "Gaussian-process model of a hybrid's correction to the bands, 4 runs: 1 to 3 s each on 4 vCPUs (AMD EPYC), summing to 7 s.", "HSE06+SOC single point with band energies, 6 runs (18 atoms, 3×3×3 k-mesh, light settings): from 2.4 min (bands at 6 k-points) to 14 min (bands at 9 k-points) on 32 vCPUs, summing to 30 min.", "BoltzTraP2, band interpolation and Boltzmann transport (18 atoms, 10 bands, 221 irreducible k-points): 6 s on 4 vCPUs (AMD EPYC).", "BoltzTraP2, band interpolation and search for valleys (18 atoms, 10 bands, 221 irreducible k-points): 3 s on 4 vCPUs (AMD EPYC).", "Together these used 17 vCPU-hours."]}}